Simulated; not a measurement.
{"step": "AlCl* → Al* + Cl*", "face": "Rh(211)", "about": "Part of a network of reactions for the thermal atomic layer deposition of Rh on itself. The slab was cut from the crystal at rev-vdW-DF2's lattice (a = 3.811 Å), and is 8.4 Å thick, with its lowest 50% of atoms held. It has (111) terraces three atoms wide, between (100) steps. In rev-vdW-DF2's tests of this slab with Cl, CO and an adatom, a finer k-mesh than the energies' moved an energy of adsorption by up to 0.02 eV (1.3%), a wider cell (where the site was the same) by 0.006 eV (0.4%), and more held layers by 0.03 eV (1.7%), where the percentages are of those energies' mean size. The clean slab has no moment in rev-vdW-DF2, but r²SCAN+rVV10 has a magnetic state that is 2 meV an atom lower, which isn't used.", "method": "Plane-wave PAW DFT in our DFT code. rev-vdW-DF2 made the structures and vibrations, from starts that learned potentials proposed, and r²SCAN+rVV10, optB88-vdW and RPBE are single points on those structures. optB88-vdW is close kin to rev-vdW-DF2, so their agreement shows little, and RPBE has no dispersion, so it binds large fragments too weakly. A star marks what is adsorbed. Each fragment is alone in its cell on a clean face, where a film that grows is crowded and rough. Energies are electronic, with no zero-point energy unless they say so. The slab is Rh72, with its lowest 36 atoms held, in a cell of 1.07 nm² by 25 Å, with a dipole correction. Its k-mesh is 2×2 shifted for structures and 3×3 for energies, which are extrapolated from a Gaussian smearing of 0.2 eV. Each energy had a search for lower electronic states. rev-vdW-DF2's also tested for a magnet, and the other methods have spin only where it found one. Wavenumbers are with the slab held still, so by the reduced mass the stretch of a bond to one of its atoms is too low, by up to about half where that atom is much the lighter. Reactants and products are each at their lowest found, and apart, from runs that aren't among those timed here. Free molecules and solids were relaxed in rev-vdW-DF2 too, in cells and meshes of their own, and each method has one cutoff for them and the slab. Atoms count as bonded within 1.22 times the sum of their covalent radii plus 0.1 Å, and hollows of different stacking aren't told apart.", "search": "The learned potential PET-MAD began 18 scans and 40 guesses with the bonds half made, and refined the lowest, which it also tried at 24 other places. Another learned potential climbed from 32 copies of the lowest tops. DFT tried 3 of the lowest paths, and a lower one may exist. Moves between sites and conformers are taken to be faster than the step. One calculator jumped between all these structures, which is the likely cause of any warning on its trajectory's energy.", "known_errors": ["Against 15 barriers of small molecules on Ru, Rh, Ir and NiAl, derived from measurements (three are those of functionals that match molecular beams, one of them RPBE), the mean absolute error was 0.41 eV (46% of the mean size) in rev-vdW-DF2, 0.50 (55%) in r²SCAN+rVV10, 0.35 (39%) in optB88-vdW and 0.16 (18%) in RPBE. On average rev-vdW-DF2 put the 7 from the gas 0.56 eV (77%) too low, the 5 splittings on the surface 0.29 eV (31%) too low and the 3 recombinations 0.28 eV (22%) too high. In rev-vdW-DF2, 29 differences between them of over 0.2 eV (0.87 on average) were 58% off, and 86% had the right sign. So rev-vdW-DF2 missed our pass mark (0.2 eV and 25%, with differences under 50% off and 85% right in sign). RPBE met it. Trends between faces are barely tested. No measured case had a halogen, a precursor or a large ligand, or was on Mo or a silicide.", "In all 26 whole reactions that were checked against tabulated enthalpies (of metal halides, carbonyls and RuO₄), all four methods put the way from the gaseous precursor to the film too far uphill, by a mean 1.6 to 1.9 eV a molecule (47% to 57% of the mean size). Their spread doesn't show this error, and how it's shared among the steps is unknown.", "A random 162 steps were searched again on PET-MAD alone, about three times as hard and from another seed. In rev-vdW-DF2 its top was over 0.1 eV lower (about 14% of a typical barrier) in 24, and that much higher in 11. Only 10 of the lower ones were converged saddles that lead to the products, and those were at most 0.5 eV lower.", "As a test of the program alone, VASP made r²SCAN+rVV10 single points on the same structures for 1099 steps of smaller fragments without spin. Its barriers differed from our DFT code's by a mean 0.004 eV (0.6% of their mean size), and by at most 0.03."], "outcome": "The top is a saddle that was converged on DFT's forces, with a negative curvature along its mode. DFT relaxations from its two sides gave the structures before and after it. Those could stop at 0.05 eV/Å, so either may be a shelf and no true minimum.", "top_above_the_reactants_eV": {"rev-vdW-DF2": 0.4, "r²SCAN+rVV10": 0.46, "optB88-vdW": 0.44, "RPBE": 0.61, "range": "0.21 eV, 44% of their mean size (0.06 eV without RPBE)"}, "top_above_the_free_molecule_eV": {"rev-vdW-DF2": -3.64, "r²SCAN+rVV10": -4.23, "optB88-vdW": -3.52, "RPBE": -2.89, "range": "1.34 eV, 38% of their mean size (0.71 eV without RPBE)", "signs": "agree"}, "reaction_energy_eV": {"rev-vdW-DF2": -0.08, "r²SCAN+rVV10": -0.07, "optB88-vdW": -0.03, "RPBE": 0.15, "range": "0.23 eV, of values near zero (0.05 eV without RPBE)", "signs": "differ, but only by RPBE's"}, "rates": {"about": "By transition-state theory, at kT/h over the highest in free energy of the top and the two sides, with no tunnelling, diffusion or count of equivalent paths. Where two fragments meet, a constant is per site, and is to be multiplied by both coverages. The adsorbate's atoms vibrate harmonically on a rigid slab, with imaginary modes and those under 50 cm⁻¹ raised to that, which understates the entropy of what is loosely bound.", "°C": [200, 300, 400], "forward": {"rev-vdW-DF2_zero_point_change_to_the_top_eV": -0.01, "rev-vdW-DF2_prefactor_over_the_top_at_300_°C_per_s": "1.1e+12", "log10_rate_constant_per_s": {"rev-vdW-DF2": [7.9, 8.6, 9.2], "r²SCAN+rVV10": [7.3, 8.1, 8.7], "optB88-vdW": [7.5, 8.3, 8.9], "RPBE": [5.6, 6.8, 7.6], "range": [2.3, 1.8, 1.6], "range_without_RPBE": [0.6, 0.5, 0.5]}}, "backward": {"rev-vdW-DF2_zero_point_change_to_the_top_eV": -0.01, "rev-vdW-DF2_prefactor_over_the_top_at_300_°C_per_s": "4.0e+12", "log10_rate_constant_per_s": {"rev-vdW-DF2": [7.6, 8.5, 9.1], "r²SCAN+rVV10": [7.1, 8.1, 8.8], "optB88-vdW": [7.7, 8.6, 9.2], "RPBE": [7.8, 8.7, 9.3], "range": [0.7, 0.6, 0.5], "range_without_RPBE": [0.6, 0.5, 0.4]}}, "from_the_gas": {"about": "Of an ideal gas that is trapped at every collision, and then either leaves or takes this step, on 15 sites a nm².", "collisions_per_site_and_s_at_10_Pa": [10000.0, 9300.0, 8600.0], "log10_chance_per_collision": {"rev-vdW-DF2": [0.0, 0.0, 0.0], "r²SCAN+rVV10": [0.0, 0.0, 0.0], "optB88-vdW": [0.0, 0.0, 0.0], "RPBE": [0.0, 0.0, 0.0], "range": [0.0, 0.0, 0.0], "range_without_RPBE": [0.0, 0.0, 0.0]}}}, "in_rev-vdW-DF2": {"apart": {"AlCl*": "Al to 5 Rh", "Al*": "Al to 5 Rh", "Cl*": "Cl to 2 Rh"}, "along_the_path": {"before": {"eV_against_the_top_on_the_structures_mesh": -0.23, "parting_Al1–Cl2_Å": 2.24, "bonded": "Al to 5 Rh; Cl to 1 Rh"}, "top": {"eV_against_the_top_on_the_structures_mesh": 0.0, "parting_Al1–Cl2_Å": 2.67, "bonded": "Al to 5 Rh; Cl to 1 Rh"}, "after": {"eV_against_the_top_on_the_structures_mesh": -0.42, "parting_Al1–Cl2_Å": 3.8, "bonded": "Al to 5 Rh; Cl to 2 Rh"}}, "at_the_top": {"bonds_to_the_slab_Å": {"Al1–Rh(s)": [2.48, 2.52, 2.57, 2.59, 2.62], "Cl2–Rh(s)": [2.37]}, "own_bonds_Å": {"Al1–Cl2": 2.67}, "bader_charge_e": 0.99, "bader_charges_e": {"Al1": 1.53, "Cl2": -0.54}, "work_function_eV": {"clean": 5.15, "with_it": 5.2}, "d_band_centre_of_the_bonded_atoms_when_clean_eV": -1.76, "largest_move_of_a_slab_atom_Å": 0.12, "wavenumbers_cm-1": "116i 66 167 212 246 271", "structure_Å": "Al1 0.00 0.00 0.65; Cl2 0.98 -2.12 1.95; Rh(s) 1.08 -0.76 -1.45; Rh(s) -1.06 1.00 -1.40; Rh(s) 1.38 1.79 -0.61; Rh(s) -2.44 -0.74 0.04; Rh(s) -0.37 -2.47 0.05"}}, "notes": ["No barrier was sought between the gas and its adsorbed state."], "run_times": ["a search for a fragment's poses with the learned potential PET-MAD (74 atoms): 142 s on 16 vCPUs (AMD EPYC).", "a search for a step's saddles with the learned potential PET-MAD (74 atoms): 656 s on 16 vCPUs (Intel Xeon).", "rev-vdW-DF2 search for a saddle and its ends in our DFT code, with the learned potential PET-MAD choosing the steps (74 atoms): 899 s on 16 vCPUs (Intel Xeon).", "rev-vdW-DF2 relaxation of a slab in our DFT code (72 atoms): 34 s on 16 vCPUs (AMD EPYC).", "rev-vdW-DF2 single point on a slab in our DFT code, with a search for lower electronic states, 3 runs (72 to 74 atoms): 25 to 363 s each on 16 vCPUs (AMD EPYC).", "r²SCAN+rVV10 single point on a slab in our DFT code, with a search for lower electronic states, 2 runs (72 to 74 atoms): 122 to 138 s each on 16 vCPUs (AMD EPYC).", "optB88-vdW single point on a slab in our DFT code, with a search for lower electronic states, 2 runs (72 to 74 atoms): 38 to 41 s each on 16 vCPUs (AMD EPYC).", "RPBE single point on a slab in our DFT code, with a search for lower electronic states, 2 runs (72 to 74 atoms): 29 to 51 s each on 16 vCPUs (AMD EPYC).", "searches for saddles and their ends with a learned potential, and not DFT (74 atoms): 15 s on one shared H100.", "rev-vdW-DF2 force constants of an adsorbate by finite differences in our DFT code (74 atoms): 177 s on 16 vCPUs (AMD EPYC)."]}